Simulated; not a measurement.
{"formula": "K2SrOsO6", "space_group": "I4/m", "property": "band gap", "method": {"name": "HSE06, without phonons or spin–orbit coupling, but for the values that name the coupling", "program": "dft", "known_error": "In our tests on 13 compounds of Ru, Rh or Os without moments, to which it gave under 2.3 eV, HSE06's gap was always wider than the measured one, by 0.35 eV on average."}, "notes": ["The change that spin–orbit coupling makes to the gap is from HSE06 made self-consistent with it.", "Coordinates of k are in the reciprocal axes of the conventional cell."], "values": {"band_gap_eV": 2.2, "gap_type": "direct", "valence_top_at": "zone-boundary point k = (0.5, 0.5, 0)", "conduction_bottom_at": "zone-boundary point k = (0.5, 0.5, 0)", "least_direct_gap_eV": 2.2, "band_gap_with_spin_orbit_eV": 2.16, "least_direct_gap_with_spin_orbit_eV": 2.16}, "structure": {"cell": {"a": 6.012, "c": 8.588}, "sites": [["K", "4d", 0, 0.5, 0.25], ["Sr", "2a", 0, 0, 0], ["Os", "2b", 0, 0, 0.5], ["O", "4e", 0, 0, 0.2848], ["O", "8h", 0.2527, 0.3183, 0]], "relaxed_in": "r²SCAN", "starting_structure": "a guess, made by putting other elements into another crystal's structure, and relaxing or resizing it with learned potentials"}, "ground_state": {"method": "r²SCAN", "program": "dft", "energy_above_hull_meV_per_atom": 0, "band_gap_eV": 1.32, "band_gap_with_spin_orbit_eV": 1.27, "magnetic_order": "none"}, "notes_on_the_results": {"notes": ["The valence bands are as high at a point near k = (0.2, 0.2, 0), to within 0.01 eV."]}, "run_times": {"this_property": ["HSE06 single point with band energies, 2 runs (10 atoms): 11 s (3×3×3 k-mesh, bands at 2 k-points) and 27 s (5×5×5 k-mesh, bands at 6 k-points) on 16 vCPUs (Intel Xeon).", "HSE06+SOC single point with band energies (10 atoms, 3×3×3 k-mesh, bands at 2 k-points): 26 s on 16 vCPUs (AMD EPYC).", "Together these used 17 vCPU-minutes."]}}